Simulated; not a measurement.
{"formula": "K2Se5S4", "space_group": "P1", "property": "Bader charges", "method": {"name": "r²SCAN+rVV10, with Bader's analysis of the density", "program": "our DFT code", "known_error": "In our tests on over 100 crystals, our DFT code's and VASP's mean charges of an element differed by 0.01 e in the median, and by about 0.3 e at most, in perchlorates, where our DFT code's match a calculation with all the electrons."}, "notes": ["Sites are numbered by element in the order of the structure's list, and are given only where an element's atoms differ by 0.05 e or more.", "A Bader charge is not an oxidation state: in a salt it's usually smaller, and in an alloy it also counts how the atoms share the space.", "Our own script averages the atoms' charges, and gives any maximum of the density on a bond between two like atoms of a non-metal or metalloid to those atoms.", "The remaining notes are on the crystal's structure and ground state.", "The gap in r²SCAN+rVV10 is typically 20 to 30% too narrow, by our tests."], "caution": "The crystal's structure or ground state is in some doubt; see the notes after the results.", "structure": {"cell": {"a": 6.326, "b": 6.193, "c": 9.139, "alpha": 91.12, "beta": 98.71, "gamma": 115.27}, "sites": [["K", "1a", 0, 0, 0], ["K", "1a", 0.4042, 0.8918, 0.578], ["Se", "1a", 0.3131, 0.5304, 0.2074], ["Se", "1a", 0.4018, 0.7842, -0.0339], ["Se", "1a", 0.6108, 0.4478, 0.116], ["Se", "1a", 0.6545, 0.1531, 0.2595], ["Se", "1a", 0.8777, 0.8083, 0.6421], ["S", "1a", 0.1493, 0.4728, 0.8022], ["S", "1a", 0.2213, 0.2273, 0.3825], ["S", "1a", 0.8304, 0.4955, 0.7702], ["S", "1a", 0.9728, 0.3161, 0.4471]], "relaxed_in": "r²SCAN+rVV10", "starting_structure": "a calculated one from the Alexandria database"}, "values": {"mean_charges_e": {"K": 0.84, "Se": -0.15, "S": -0.23}, "charges_of_unlike_sites_e": {"Se1": 0.02, "Se2": -0.29, "Se3": -0.04, "Se4": 0.0, "Se5": -0.45, "S1": -0.22, "S2": -0.3, "S3": -0.23, "S4": -0.16}, "mean_basin_volumes_Å3": {"K": 22.1, "Se": 32.5, "S": 27.6}}, "ground_state": {"method": "r²SCAN+rVV10", "program": "our DFT code", "energy_above_hull_meV_per_atom": 69, "magnetic_order": "none"}, "notes_on_the_results": {"notes": ["The remaining notes are on the crystal's structure and ground state.", "The crystal's relaxation moved far from the starting structure."]}, "run_times": {"this_property": ["Our DFT code, r²SCAN+rVV10 single point with Bader charges (11 atoms, 144 k-points): 19 s on 16 vCPUs (Intel Xeon)."]}}